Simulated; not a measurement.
{"formula": "Al4C3", "space_group": "R-3m", "property": "quasiparticle band gap", "method": {"name": "G₀W₀ from r²SCAN, without phonons or spin–orbit coupling", "program": "dft", "known_error": "In our tests on 44 semiconductors without heavy atoms, none an oxide, G₀W₀ from r²SCAN missed the measured band gap by 0.15 eV on average, and was more often too wide."}, "notes": ["The DFT code gives the quasiparticle levels, and our own scripts extrapolate them in plane waves and k-points and interpolate them onto a denser mesh of k-points.", "Coordinates of k are in the reciprocal axes of the conventional cell."], "structure": {"cell": {"a": 3.337, "c": 24.948}, "sites": [["Al", "6c", 0, 0, 0.1301], ["Al", "6c", 0, 0, 0.2935], ["C", "3a", 0, 0, 0], ["C", "6c", 0, 0, 0.2168]], "relaxed_in": "r²SCAN", "starting_structure": "a measured one from the Crystallography Open Database"}, "values": {"band_gap_eV": 2.4, "gap_type": "indirect", "valence_top_at": "Γ", "conduction_bottom_at": "zone-boundary point k = (0.5, 0, 0.5)", "least_direct_gap_eV": 3.11, "least_direct_gap_at": "zone-boundary point k = (0.5, 0, 0.5)", "numerical_error_eV": 0.07, "quasiparticle_weight_at_valence_top": 0.78, "quasiparticle_weight_at_conduction_bottom": 0.81, "gap_between_the_same_states_in_r²SCAN_eV": 1.7, "gap_between_the_same_states_with_bare_exchange_eV": 8.1}, "measured": ["The measured band gap is about 2.3 eV, at an unstated temperature, by optical absorption, on a single crystal, taken here to be of the form with space group R-3m (Kioseoglou et al., Physica Status Solidi (b), 2019).", "A measured gap includes the effects of vibrations and of spin–orbit coupling, which usually narrow it, and an optical one is lower again by the exciton's binding. Where the gap is indirect, a value that isn't said to be direct or indirect may be the lowest direct gap.", "Measured: band gap 2.3 eV (single crystal, optical absorption).", "Measured: band gap 3.0 eV (approximate value)."], "ground_state": {"method": "r²SCAN", "program": "dft", "energy_above_hull_meV_per_atom": 0, "band_gap_eV": 1.7, "magnetic_order": "none"}, "notes_on_the_results": {"notes": ["On 128 k-points, with the screening and the empty bands cut off at 100 eV, G₀W₀'s gap is an unconverged 2.11 eV. Extrapolating the mesh, from 50 and 128 points, changes that by 0.00 eV. Extrapolating the basis, by runs with harder PAW files and cutoffs of up to 400 eV on a coarser mesh, and by a remainder that is fitted to higher cutoffs in small cells, changes it by +0.30 eV. The numerical error is about ±0.07 eV, mostly from the basis."]}, "run_times": {"this_property": ["G₀W₀@r²SCAN quasiparticle energies with their ground state, 5 runs (7 atoms): from 5 s (16 k-points, 194 bands, 100 eV screening cutoff) to 3.3 min (128 k-points, 194 bands, 100 eV screening cutoff) on 4 vCPUs, summing to 6.2 min.", "G₀W₀@r²SCAN quasiparticle energies with their ground state (7 atoms, 16 k-points, 1,485 bands, 400 eV screening cutoff): 1.8 min on 16 vCPUs (AMD EPYC).", "r²SCAN single point with band energies (7 atoms, 121 k-points, bands at 24 k-points): 3 s on 4 vCPUs (Intel Xeon).", "Together these used 53 vCPU-minutes."]}}